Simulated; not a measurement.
{"formula": "Cd6SnO8", "space_group": "Fm-3m", "property": "elastic stiffness", "method": {"name": "r²SCAN, from the stresses under strains of about 1% with the atoms relaxed, at 0 K", "program": "dft", "known_error": "In our tests of r²SCAN on semiconductors and insulators without moments, the bulk modulus was typically 6% from the measured one (167 crystals), and the shear modulus 4%, mostly too high (57)."}, "notes": ["The constants are the independent ones, in Voigt's notation.", "The first three moduli are a polycrystal's, as Hill's means of Reuss's and Voigt's bounds, and they give the sound speeds and the Debye temperature. The hydrostatic bulk modulus is a single crystal's, in the limit of zero pressure. The minimum conductivity is Cahill's estimate of what vibrations alone would carry in the same solid fully disordered, at high temperature, and isn't the crystal's.", "An elastically stable crystal can still have unstable vibrations.", "The values leave out spin–orbit coupling.", "The remaining notes are on the crystal's structure and ground state.", "The gap of an oxide of Zn, Cd, In or tetravalent Sn in r²SCAN is often half the real one."], "values": {"bulk_modulus_GPa": 132, "shear_modulus_GPa": 50.4, "young_modulus_GPa": 134, "poisson_ratio": 0.33, "elastically_stable": true, "elastic_constants_GPa": {"C11": 194, "C12": 101, "C44": 53.2}, "density_g_per_cm3": 7.44, "hydrostatic_bulk_modulus_GPa": 132, "bulk_modulus_bounds_GPa": [132, 132], "shear_modulus_bounds_GPa": [50.3, 50.5], "universal_anisotropy_index": 0.02, "bulk_over_shear_modulus": 2.61, "young_moduli_along_x_y_z_GPa": [125, 125, 125], "linear_compressibilities_along_x_y_z_per_TPa": [2.53, 2.53, 2.53], "longitudinal_sound_speed_km_per_s": 5.17, "transverse_sound_speed_km_per_s": 2.6, "mean_sound_speed_km_per_s": 2.92, "debye_temperature_K": 363, "minimum_lattice_thermal_conductivity_W_per_m_K": 1.0}, "structure": {"cell": {"a": 9.37}, "sites": [["Cd", "24d", 0, 0.25, 0.25], ["Sn", "4a", 0, 0, 0], ["O", "8c", 0.25, 0.25, 0.25], ["O", "24e", 0.2224, 0, 0]], "relaxed_in": "r²SCAN", "starting_structure": "a calculated one from the Open Quantum Materials Database"}, "ground_state": {"method": "r²SCAN", "program": "dft", "energy_above_hull_meV_per_atom": 15, "magnetic_order": "none"}, "run_times": {"this_property": ["r²SCAN relaxation in a fixed cell for the elastic constants (15 atoms, 7×7×7 k-mesh, 3 steps): 11 s on 16 vCPUs (AMD EPYC).", "r²SCAN relaxation in a fixed cell for the elastic constants (15 atoms, 7×7×7 k-mesh, 3 steps): 57 s on 4 vCPUs (Intel Xeon 6975P-C).", "Together these used 6.7 vCPU-minutes."]}}